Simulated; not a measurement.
{"formula": "C4H10N4Na2O7", "space_group": "P-1", "property": "spin–orbit splittings at the band edges", "method": {"name": "r²SCAN with spin–orbit coupling", "program": "dft", "known_error": "In our tests on 11 semiconductors with no atom heavier than tellurium, r²SCAN's split-off energies were typically 5% under the measured ones (in Carrier and Wei, arXiv:cond-mat/0403409), while its gaps are usually too narrow, and its spin splittings have had only one test against measurement (Sakano et al., arXiv:1205.3005)."}, "notes": ["The bands, and so the gap, were made self-consistent with spin–orbit coupling, with no atom moved.", "The crystal has an inversion, which with time reversal keeps every level twofold, so no band's spins are split.", "Coordinates of k are in the reciprocal axes of the conventional cell.", "The remaining notes are on the crystal's structure and ground state.", "The gap in r²SCAN+rVV10 is typically 20 to 30% too narrow, by our tests."], "caution": "The crystal's structure or ground state is in some doubt; see the notes after the results.", "values": {"r²SCAN_gap_without_the_coupling_eV": 3.26, "r²SCAN_gap_with_the_coupling_eV": 3.26, "valence_top_at": "Γ", "conduction_bottom_at": "near k = (−0.04, 0.38, 0.08)", "valence_spin_splitting_meV": 0, "valence_spin_splitting_coefficient_α_eV_Å": 0, "conduction_spin_splitting_meV": 0, "conduction_spin_splitting_coefficient_α_eV_Å": 0}, "structure": {"cell": {"a": 6.521, "b": 8.377, "c": 9.575, "alpha": 93.59, "beta": 103.93, "gamma": 96.55}, "sites": [["Na", "2i", 0.1017, 0.363, 0.4069], ["Na", "2i", 0.2846, 0.0249, 0.596], ["C", "2i", -0.0127, 0.769, 0.0252], ["C", "2i", 0.19, 0.7713, 0.1435], ["C", "2i", 0.39, 0.8139, 0.0846], ["C", "2i", 0.3849, 0.7306, 0.9412], ["O", "2i", 0.02, 0.5402, 0.2244], ["O", "2i", 0.0722, 0.0791, 0.3665], ["O", "2i", 0.2143, 0.2876, 0.6422], ["O", "2i", 0.2371, 0.6356, 0.5532], ["O", "2i", 0.3408, 0.8749, 0.3903], ["O", "2i", 0.3738, 0.4238, 0.2871], ["O", "2i", 0.4692, 0.0811, 0.8514], ["N", "2i", 0.0628, 0.9875, 0.2526], ["N", "2i", 0.1923, 0.6109, 0.1986], ["N", "2i", 0.1993, 0.8857, 0.27], ["N", "2i", 0.3747, 0.5567, 0.2298], ["H", "2i", 0.0253, 0.3341, 0.053], ["H", "2i", -0.0082, 0.878, 0.9693], ["H", "2i", 0.1495, 0.2408, 0.9284], ["H", "2i", 0.1214, 0.3408, 0.692], ["H", "2i", 0.2789, 0.712, 0.4883], ["H", "2i", 0.2774, 0.787, 0.8584], ["H", "2i", 0.3577, 0.3325, 0.6975], ["H", "2i", 0.3714, 0.6137, 0.6167], ["H", "2i", 0.3211, 0.6031, 0.9311], ["H", "2i", 0.458, 0.2531, 0.0797]], "relaxed_in": "r²SCAN+rVV10", "starting_structure": "a measured one from the Crystallography Open Database"}, "ground_state": {"method": "r²SCAN+rVV10", "program": "dft", "energy_above_hull_meV_per_atom": 426, "magnetic_order": "none"}, "notes_on_the_results": {"notes": ["Without the coupling, neither edge is a threefold level that lies clear of the other bands, so no split-off energy is given.", "The remaining notes are on the crystal's structure and ground state.", "The crystal's relaxation moved far from the starting structure.", "Its volume ends 6% smaller than in the measured structure from which it began. The calculation leaves out thermal and zero-point expansion."]}, "run_times": {"this_property": ["r²SCAN single point, 2 runs (54 atoms): 10 s (24 k-points) and 21 s (90 k-points) on 16 vCPUs (AMD EPYC).", "r²SCAN single point with band energies, 2 runs (54 atoms, 24 k-points): 15 s (bands at 15 k-points) and 52 s (bands at 85 k-points) on 16 vCPUs.", "r²SCAN+SOC single point with band energies (54 atoms, 24 k-points, with a search for the band edges over many further k-points): 34 s on 16 vCPUs (AMD EPYC).", "Together these used 35 vCPU-minutes."]}}